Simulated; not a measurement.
{"formula": "C5H5NICl", "space_group": "P-1", "property": "band gap", "method": {"name": "HSE06, without phonons or spin–orbit coupling, but for the values that name the coupling", "program": "dft", "known_error": ""}, "notes": ["HSE06's band edges were sought on its k-mesh, at points where the ground state's bands lie at or near their edges, and where its own levels pointed to a narrower gap. So a place that symmetry doesn't fix is usually taken from those bands, and is only rough.", "The change that spin–orbit coupling makes to the gap is from HSE06 made self-consistent with it.", "Coordinates of k are in the reciprocal axes of the conventional cell."], "values": {"band_gap_eV": 2.46, "gap_type": "indirect, but nearly direct", "valence_top_at": "zone-boundary point k = (0, 0.5, 0)", "conduction_bottom_at": "Γ", "least_direct_gap_eV": 2.47, "least_direct_gap_at": "near k = (0, 0.36, 0.15)", "band_gap_with_spin_orbit_eV": 2.25, "gap_type_with_spin_orbit": "direct, or nearly so", "least_direct_gap_with_spin_orbit_eV": 2.25}, "structure": {"cell": {"a": 4.967, "b": 8.098, "c": 9.092, "alpha": 82.97, "beta": 75.41, "gamma": 88.39}, "sites": [["C", "2i", 0.0141, 0.1457, 0.2145], ["C", "2i", 0.0115, 0.4676, 0.285], ["C", "2i", 0.1371, 0.5708, 0.8169], ["C", "2i", 0.1315, 0.7327, 0.8539], ["C", "2i", 0.157, 0.3439, 0.3497], ["H", "2i", 0.0269, 0.0169, 0.1932], ["H", "2i", 0.0161, 0.5935, 0.3127], ["H", "2i", 0.2558, 0.475, 0.8666], ["H", "2i", 0.2619, 0.0944, 0.3596], ["H", "2i", 0.2791, 0.3617, 0.43], ["N", "2i", 0.1512, 0.1889, 0.3132], ["I", "2i", 0.4833, 0.8126, 0.3435], ["Cl", "2i", 0.2948, 0.7817, 0.9891]], "relaxed_in": "r²SCAN+rVV10", "starting_structure": "a measured one from the Crystallography Open Database"}, "ground_state": {"method": "r²SCAN+rVV10", "program": "dft", "energy_above_hull_meV_per_atom": 252, "band_gap_eV": 1.76, "band_gap_with_spin_orbit_eV": 1.58, "magnetic_order": "none"}, "notes_on_the_results": {"notes": ["The remaining notes are on the crystal's structure and ground state.", "Its volume ends 6% smaller than in the measured structure from which it began. The calculation leaves out thermal and zero-point expansion.", "Another structure of this formula, in space group P-1 too, made of separate C₅H₅NCl and I groups whose atoms are bonded differently, lies 8 meV per atom below the crystal."]}, "run_times": {"this_property": ["HSE06 single point with band energies, 2 runs (26 atoms): 13 s (12 k-points, bands at 3 k-points) and 22 s (36 k-points, bands at 6 k-points) on 16 vCPUs.", "HSE06+SOC single point with band energies (26 atoms, 12 k-points, bands at 3 k-points): 82 s on 16 vCPUs (Intel Xeon).", "Together these used 31 vCPU-minutes."]}}